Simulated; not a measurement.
{"material": "amorphous SiO₂/largely crystalline HfO₂ with an oxide layer of Tm, at 10.9×10¹⁴ cations/cm²", "family": "thinner and thicker dipole layers between amorphous silica and largely crystalline hafnia", "design": {"dopant": "Tm", "codopant": null, "share": 50, "cations": 12}, "added_cations_1e14_per_cm2": {"Tm": 10.88}, "method": "Learned potentials made this structure. NEP89 quenched the two films, and PET-MAD relaxed them, and then, with every mass set to 25 u, melted the middle of the stack at 5000 K, held it at 3200 K for 4.5 ps, cooled it to 1400 K in 9 ps and then to 100 K, and relaxed it. r²SCAN in our DFT code at 500 eV (PAW, Γ point, dipole correction) then relaxed it for up to 12 steps, towards 0.12 eV/Å. Atoms tagged 0 stayed where the potentials put them, and those tagged 2 moved as one body. The undoped stacks' and crystalline oxides' values were calculated beforehand in our DFT code, with the same PAW files. A threshold shift is the vacuum step of a blank, which is the same stack with a layer of HfO₂, less this stack's. The learned potential is poor for open 4f shells, so it melted Lu in place of Tm, and only the DFT relaxation tells the two apart. There Tm is trivalent, with its 4f electrons held in the core, so their levels are left out of the gap. The blank's layer has as many cations as this one. What HSE06 adds to the blank is taken from a blank with eight. No cell was tested for whether bonds still join the silica to the hafnia.", "check_against_measurements": "At this dose the method failed its check. With La, Al and Y, mean shifts from the blank were 0.37 V off, where predicting no shift gives 0.29, though the three came out in the measured order. From the stack with no layer, which wasn't the check's zero, they were 0.20 V off. The measured values were interpolated or scaled from other doses, and the other elements and quantities are unchecked at this one. No measured shift was compared for Tm.", "limits": "There is no silicon channel, gate metal or fixed charge, and the layer was put at the interface by hand. The potentials have no explicit long-range electrostatics. PET-MAD's energies favour large dipoles more than r²SCAN's do, so it probably exaggerates differences between layers. The slab's free faces can set its gap. The melt's height is fixed by an assumed volume for each oxide, which the added thickness mostly repeats.", "note": "This is one small glass. Its step scatters from glass to glass by 0.6 to 1.2 V, depending on the layer, so only the mean of many is a prediction. A state's shares are as our DFT code divides it among the atoms, and another division would give other shares.", "caution": "Some of these results are doubtful; see the notes after them.", "zero_of_the_shifts": "The blank only adds HfO₂ to HfO₂, which should shift nothing, yet its vacuum step lies 0.41 ± 0.05 V from that of the stack with no layer, for an unknown cause. So the zero of these shifts is unsure by about that much, and those from the blank were mostly more negative than the measured ones. This layer's mean shift is negative from the blank and positive from the stack with no layer, so the calculation doesn't show which way it moves a threshold.", "threshold_shift_of_all_cells_V": {"mean": -0.392, "standard_error": 0.08, "cells": 128, "mean_from_the_stack_with_no_layer": 0.018}, "r2SCAN": {"vacuum_step_hafnia_less_silica_eV": -1.568, "slab_gap_eV": 3.487, "highest_filled_state_shares": {"O": 0.94, "Si": 0.0, "Hf": 0.03, "Tm": 0.03}, "lowest_empty_state_shares": {"O": 0.39, "Si": 0.0, "Hf": 0.61, "Tm": 0.0}, "threshold_shift_V": 0.229, "largest_force_left_eV_per_angstrom": 0.507, "dopants": {"Tm": {"effective_coordination_number": 5.26, "oxygen_bond_angstrom": 2.212, "share_of_its_oxygens_on_Si": 0.5, "share_of_its_oxygens_on_Hf": 0.48}}, "Si_O_Si_bridges": 38, "oxygens_on_one_Si": 20, "O_O_bonds": 0}, "structure_from_the_learned_potentials": {"cell_angstrom": [10.5, 10.5, 30.0], "elements": "O O O O O O O O O O Si O O Si O Si O Si Si Si O O Si O Si Si O O O O O O O O O Si Si Si Si O O O O Si Si Si Si O O O O O O Si O Si Si Si O Si Si O O O Si O O O O O O O Hf O O Hf O O O Hf Hf O Hf O Hf Hf Hf Hf O Hf O O Hf O O O Hf Hf Hf O O O O O O O O O O O O Hf Hf O Hf Hf O O O Hf O O Hf O O O O O Hf O O O O O O Hf O O Hf O O O O Hf O Tm O Tm O Tm O O Tm O Tm O O Tm O O O Tm Tm O Tm Tm O Tm O Tm O O O O", "tags": "000000101001100110010111001110000001011111110011010100101011101010111111111211222211112211212122112222211112221211221211111121212122122122112222111111111111111111111111111111", "positions_angstrom": [[5.554, 1.892, 6.086], [6.562, 4.452, 5.578], [10.26, 9.547, 7.524], [0.335, 1.472, 8.642], [4.855, 10.169, 7.451], [3.696, 0.195, 5.11], [9.134, 5.615, 12.161], [0.95, 10.071, 5.197], [1.271, 6.755, 17.561], [6.982, 8.707, 7.552], [5.445, 3.518, 6.381], [5.082, 7.785, 10.972], [0.088, 1.862, 14.238], [2.313, 3.588, 6.014], [0.058, 5.784, 7.789], [4.8, 6.687, 9.782], [0.134, 4.738, 10.11], [0.138, 5.9, 6.175], [1.889, 1.726, 8.246], [4.503, 8.933, 12.009], [4.656, 7.613, 8.356], [1.448, 7.118, 9.78], [6.548, 10.25, 14.156], [7.698, 3.701, 9.714], [2.177, 0.62, 5.57], [10.296, 10.442, 8.852], [4.478, 4.593, 13.353], [3.816, 10.19, 11.287], [9.255, 3.032, 11.642], [8.821, 9.131, 5.493], [3.919, 3.954, 5.923], [5.776, 3.847, 7.97], [0.394, 7.495, 5.825], [2.238, 0.575, 7.179], [6.264, 9.827, 5.31], [7.553, 10.298, 10.338], [7.304, 8.705, 5.938], [3.064, 1.142, 11.147], [0.204, 6.142, 9.336], [9.94, 2.574, 18.88], [8.73, 0.105, 9.256], [6.347, 5.957, 9.78], [5.676, 1.044, 14.393], [1.519, 1.246, 13.717], [7.601, 5.665, 6.021], [6.919, 4.729, 8.774], [7.708, 2.871, 11.162], [3.884, 2.431, 11.583], [7.612, 5.646, 7.643], [3.777, 5.558, 10.187], [9.173, 5.46, 5.574], [8.379, 4.451, 17.535], [2.057, 3.175, 7.562], [10.387, 9.056, 5.981], [0.574, 9.637, 10.017], [5.102, 0.3, 5.967], [6.117, 4.641, 13.369], [5.566, 8.991, 8.316], [9.615, 7.248, 10.011], [0.464, 8.151, 10.656], [10.093, 4.444, 11.64], [7.103, 7.134, 5.484], [3.095, 5.043, 19.135], [1.957, 2.213, 5.148], [9.871, 3.949, 17.843], [1.336, 4.87, 5.664], [6.131, 9.785, 9.637], [6.474, 6.262, 13.231], [1.733, 1.036, 12.108], [0.368, 3.807, 16.64], [2.729, 1.427, 9.577], [7.28, 1.309, 11.0], [10.437, 8.229, 17.35], [6.375, 7.558, 19.299], [8.286, 4.704, 20.798], [1.311, 7.15, 23.357], [3.16, 7.519, 19.349], [8.343, 2.194, 21.135], [8.311, 5.784, 24.833], [10.061, 4.485, 24.462], [4.813, 1.901, 23.36], [4.813, 5.781, 24.83], [10.007, 3.629, 20.878], [6.598, 2.279, 19.044], [1.29, 0.822, 19.508], [4.774, 6.161, 19.709], [6.559, 9.734, 24.459], [6.564, 4.488, 24.46], [4.809, 9.957, 20.907], [6.454, 8.792, 20.902], [6.56, 8.261, 23.068], [10.372, 8.553, 15.422], [1.31, 1.899, 23.362], [6.498, 4.007, 14.808], [1.31, 8.59, 24.882], [8.309, 0.532, 24.837], [3.102, 9.91, 16.982], [10.175, 8.874, 20.991], [10.059, 9.735, 24.46], [3.062, 3.011, 23.076], [10.061, 3.011, 23.074], [8.308, 8.591, 24.88], [4.814, 3.341, 24.887], [7.078, 10.115, 19.524], [5.345, 6.595, 16.515], [1.318, 4.656, 20.982], [4.846, 2.222, 21.182], [4.808, 0.532, 24.832], [10.061, 8.261, 23.07], [3.061, 8.262, 23.07], [8.527, 7.58, 17.491], [8.31, 7.149, 23.355], [3.051, 3.529, 20.755], [4.96, 9.837, 17.773], [4.81, 7.15, 23.356], [3.062, 4.485, 24.462], [2.931, 10.184, 19.147], [1.312, 5.78, 24.831], [4.795, 4.66, 21.035], [6.556, 3.521, 20.672], [2.878, 2.2, 19.307], [0.994, 4.292, 12.468], [1.431, 6.252, 19.6], [10.245, 7.645, 19.439], [8.312, 3.342, 24.887], [8.32, 7.915, 21.247], [10.058, 5.732, 22.875], [3.575, 8.122, 13.055], [8.311, 1.898, 23.362], [4.816, 7.458, 21.302], [1.31, 3.339, 24.89], [3.053, 0.483, 22.876], [1.114, 2.15, 21.174], [3.061, 5.734, 22.876], [10.057, 0.483, 22.877], [3.12, 8.898, 20.826], [4.81, 8.589, 24.883], [6.558, 0.483, 22.876], [8.306, 1.089, 18.997], [1.408, 9.969, 21.031], [1.308, 0.531, 24.834], [6.563, 5.733, 22.873], [6.564, 3.012, 23.073], [3.059, 9.736, 24.46], [6.302, 4.986, 19.048], [6.837, 8.961, 17.443], [1.365, 7.482, 21.284], [5.133, 7.579, 14.582], [2.494, 2.529, 14.142], [3.108, 5.994, 16.594], [1.614, 10.327, 14.498], [1.982, 5.872, 14.823], [8.244, 6.227, 19.184], [3.238, 8.221, 15.806], [7.72, 7.028, 11.505], [10.279, 4.995, 19.079], [3.494, 1.18, 16.464], [1.621, 8.063, 14.105], [0.634, 8.101, 12.218], [5.801, 9.298, 12.952], [9.804, 0.004, 19.845], [0.984, 3.976, 14.633], [4.787, 0.927, 19.303], [8.471, 0.214, 17.191], [9.708, 0.142, 15.248], [6.252, 4.707, 16.785], [6.364, 9.095, 15.355], [3.136, 4.321, 11.787], [6.729, 3.739, 12.136], [4.408, 2.542, 15.085], [8.119, 10.462, 14.002], [7.989, 9.083, 11.293], [0.966, 10.035, 17.643], [4.236, 4.116, 16.548]]}, "structure_after_r2SCAN": {"cell_angstrom": [10.5, 10.5, 30.0], "elements": "O O O O O O O O O O Si O O Si O Si O Si Si Si O O Si O Si Si O O O O O O O O O Si Si Si Si O O O O Si Si Si Si O O O O O O Si O Si Si Si O Si Si O O O Si O O O O O O O Hf O O Hf O O O Hf Hf O Hf O Hf Hf Hf Hf O Hf O O Hf O O O Hf Hf Hf O O O O O O O O O O O O Hf Hf O Hf Hf O O O Hf O O Hf O O O O O Hf O O O O O O Hf O O Hf O O O O Hf O Tm O Tm O Tm O O Tm O Tm O O Tm O O O Tm Tm O Tm Tm O Tm O Tm O O O O", "tags": "000000101001100110010111001110000001011111110011010100101011101010111111111211222211112211212122112222211112221211221211111121212122122122112222111111111111111111111111111111", "positions_angstrom": [[5.554, 1.892, 6.086], [6.562, 4.452, 5.578], [10.26, 9.547, 7.524], [0.335, 1.472, 8.642], [4.855, 10.169, 7.451], [3.696, 0.195, 5.11], [9.136, 5.583, 12.162], [0.95, 10.071, 5.197], [1.154, 6.986, 17.292], [6.982, 8.707, 7.552], [5.445, 3.518, 6.381], [5.105, 7.734, 10.942], [0.191, 1.862, 14.199], [2.313, 3.588, 6.014], [0.058, 5.784, 7.789], [4.811, 6.657, 9.748], [-0.015, 4.714, 10.013], [0.138, 5.9, 6.175], [1.889, 1.726, 8.246], [4.497, 8.897, 11.93], [4.656, 7.613, 8.356], [1.425, 7.073, 9.795], [6.451, 10.295, 14.011], [7.704, 3.686, 9.691], [2.177, 0.62, 5.57], [10.296, 10.442, 8.852], [4.51, 4.6, 13.316], [3.779, 10.114, 11.17], [9.232, 2.999, 11.628], [8.821, 9.131, 5.493], [3.919, 3.954, 5.923], [5.776, 3.847, 7.97], [0.394, 7.495, 5.825], [2.238, 0.575, 7.179], [6.264, 9.827, 5.31], [7.557, 10.303, 10.331], [7.304, 8.705, 5.938], [3.104, 1.106, 11.124], [0.16, 6.145, 9.324], [9.96, 2.913, 18.641], [8.734, 0.116, 9.256], [6.355, 5.942, 9.777], [5.44, 0.968, 14.327], [1.664, 1.326, 13.714], [7.601, 5.665, 6.021], [6.919, 4.729, 8.774], [7.688, 2.858, 11.131], [3.954, 2.361, 11.606], [7.612, 5.646, 7.643], [3.792, 5.511, 10.114], [9.173, 5.46, 5.574], [8.424, 4.616, 17.175], [2.057, 3.175, 7.562], [10.387, 9.056, 5.981], [0.603, 9.628, 9.988], [5.102, 0.3, 5.967], [6.146, 4.663, 13.334], [5.566, 8.991, 8.316], [9.589, 7.265, 9.994], [0.451, 8.151, 10.623], [10.05, 4.417, 11.556], [7.103, 7.134, 5.484], [3.009, 5.424, 18.782], [1.957, 2.213, 5.148], [9.909, 4.289, 17.623], [1.336, 4.87, 5.664], [6.142, 9.769, 9.638], [6.499, 6.271, 13.248], [1.788, 1.01, 12.116], [0.563, 4.171, 16.552], [2.731, 1.471, 9.582], [7.239, 1.309, 10.978], [10.389, 8.476, 17.069], [6.335, 8.035, 19.028], [8.239, 5.066, 20.606], [1.217, 7.524, 23.024], [3.045, 7.901, 19.033], [8.215, 2.548, 20.792], [8.216, 6.158, 24.499], [9.967, 4.858, 24.128], [4.719, 2.274, 23.027], [4.719, 6.155, 24.496], [9.961, 4.015, 20.608], [6.478, 2.804, 18.63], [1.152, 1.216, 19.178], [4.742, 6.636, 19.266], [6.465, 10.107, 24.126], [6.47, 4.862, 24.126], [4.672, 10.393, 20.5], [6.314, 9.274, 20.624], [6.465, 8.635, 22.734], [10.35, 8.798, 15.131], [1.216, 2.273, 23.028], [6.495, 3.98, 14.762], [1.216, 8.964, 24.549], [8.215, 0.905, 24.503], [3.0, 10.153, 16.624], [10.093, 9.295, 20.689], [9.965, 10.109, 24.127], [2.968, 3.384, 22.742], [9.967, 3.385, 22.74], [8.214, 8.964, 24.546], [4.72, 3.715, 24.553], [6.962, 10.61, 19.269], [5.168, 6.618, 16.625], [1.267, 5.036, 20.698], [4.756, 2.659, 20.843], [4.713, 0.905, 24.498], [9.967, 8.634, 22.736], [2.967, 8.636, 22.736], [8.476, 7.933, 17.269], [8.216, 7.523, 23.021], [3.007, 3.925, 20.427], [4.853, 10.047, 17.467], [4.716, 7.523, 23.022], [2.968, 4.858, 24.129], [2.758, 10.536, 18.774], [1.218, 6.154, 24.497], [4.703, 5.124, 20.626], [6.456, 3.955, 20.379], [2.723, 2.593, 19.013], [0.994, 4.265, 12.291], [1.362, 6.625, 19.334], [10.208, 8.043, 19.163], [8.218, 3.716, 24.553], [8.224, 8.301, 20.905], [9.964, 6.106, 22.541], [3.592, 8.09, 12.992], [8.217, 2.272, 23.028], [4.729, 7.865, 20.953], [1.216, 3.712, 24.556], [2.959, 0.857, 22.542], [1.01, 2.513, 20.891], [2.967, 6.108, 22.542], [9.962, 0.856, 22.543], [3.018, 9.311, 20.471], [4.716, 8.963, 24.55], [6.464, 0.857, 22.542], [8.185, 1.564, 18.752], [1.308, 10.377, 20.716], [1.214, 0.904, 24.501], [6.468, 6.107, 22.539], [6.47, 3.386, 22.739], [2.965, 10.11, 24.127], [6.392, 5.455, 18.874], [6.815, 9.386, 17.276], [1.282, 7.88, 20.986], [5.083, 7.601, 14.618], [2.494, 2.731, 14.016], [2.996, 5.946, 16.498], [2.071, 10.508, 14.58], [1.95, 5.934, 14.612], [8.213, 6.721, 19.066], [3.21, 8.267, 15.692], [7.721, 7.06, 11.514], [10.162, 5.381, 18.855], [3.547, 1.501, 16.547], [1.656, 8.081, 14.024], [0.618, 8.12, 12.18], [5.794, 9.317, 12.82], [9.68, 0.389, 19.531], [0.877, 4.107, 14.45], [4.584, 1.348, 18.725], [8.298, 0.652, 16.952], [9.546, 0.329, 15.124], [6.241, 4.707, 16.786], [6.407, 9.12, 15.195], [3.168, 4.275, 11.742], [6.724, 3.756, 12.095], [4.427, 2.692, 14.929], [7.976, 10.713, 13.84], [8.031, 9.112, 11.294], [0.793, 10.34, 17.267], [4.228, 4.158, 16.466]]}, "notes_on_the_results": {"known_limit": "Where our DFT code holds a lanthanide's 4f shell in the core, it uses pslibrary's PAW files with an added f projector. That projector was set by agreement with VASP, so a repeat in VASP isn't wholly independent. "}, "run_times": ["melt and quench of 2 cells with the learned potential PET-MAD, 64 runs (174 atoms): 3,238 to 5,021 s each on 4 vCPUs (AMD EPYC).", "r²SCAN relaxation in our DFT code, 128 runs (174 atoms): 156 to 1,093 s each on 16 vCPUs (AMD EPYC, Intel Xeon).", "HSE06 single point in our DFT code, 4 runs (174 atoms): 609 to 1,750 s each on 16 vCPUs (AMD EPYC, Intel Xeon)."]}